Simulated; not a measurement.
{"formula": "BaMn2(PO4)2", "space_group": "R-3", "property": "altermagnetism and spin splitting", "method": {"name": "r²SCAN+U (U = 1.7 eV on Mn)", "program": "dft", "known_error": "Its classing of a given order agreed with a second analysis for all 137 antiferromagnets in our tests, so it is as sure as the calculated order and structure."}, "notes": ["The remaining notes are on the crystal's structure and ground state.", "In our tests on oxides of divalent Mn or Ni, the gap in r²SCAN with a U was mostly too narrow, by up to 1.8 eV.", "r²SCAN+U can choose the wrong magnetic order, or give one to a crystal that really has none."], "structure": {"cell": {"a": 4.981, "c": 22.998}, "sites": [["Ba", "3a", 0, 0, 0], ["Mn", "6c", 0, 0, 0.1739], ["P", "6c", 0, 0, 0.4222], ["O", "6c", 0, 0, 0.3565], ["O", "18f", 0.0207, 0.3045, 0.555]], "relaxed_in": "r²SCAN+U (U = 1.7 eV on Mn)", "starting_structure": "a calculated one, made by putting other elements into a structure from the Materials Project or the Crystallography Open Database and relaxing it with the learned potential PET-OMat"}, "values": {"is_altermagnet": false, "largest_spin_moment_within_a_sphere_μB": 4.22}, "ground_state": {"method": "r²SCAN+U", "program": "dft", "energy_above_hull_meV_per_atom": 0, "magnetic_order": "antiferromagnetic"}, "notes_on_the_results": {"notes": ["In the calculated order, spins are opposed in all of the Mn–Mn pairs at 2.89 Å. The real crystal's pattern can be another.", "It isn't an altermagnet, since an inversion takes one spin's atoms to the other's, which makes the two spins' bands the same at every k-point. None of the orders that were searched is one."]}}